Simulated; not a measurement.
{"material": "amorphous GaYO₃ on SiGe", "family": "amorphous insulators on silicon, germanium and other cubic channels", "design": {"channel": "SiGe", "host": "Ga", "guest": "Y", "share": 0.5, "nitrogen": 0}, "what": "one cell of amorphous GaYO₃", "formula": "Ga22Y22O66", "method": "Quenched from the melt with the learned potential PET-MAD, which also gave the vibrations, and relaxed with its cell in r²SCAN (our DFT code). The gap with vibrations is from one snapshot, so its difference from the gap at rest is noisy. A gap is at Γ. It passes over one filled level for every 20 anions, and up to as many empty ones that are spread over fewer than ten atoms. The optical permittivity is from r²SCAN in VASP.", "check_against_measurements": {"summary": "This method failed its check, against internal photoemission from one group on 12 channels and photoemission from seven groups on silicon. Between channels, a change in the insulator's conduction edge over the channel's valence edge was 0.68 eV off (root mean square), where 0.5 was allowed and predicting no change gives 0.70. A change of insulator was 0.69 eV off for electrons, against 0.64, and 0.87 for holes, against 0.92. Without silica, both were about twice as far off as predicting no change. Against internal photoemission, the conduction edges of insulators other than silica lay 0.5 eV too low on silicon, on average, and 0.5 eV too high on germanium. Barriers for holes were 0.7 eV too high on average, and Al₂O₃'s and HfO₂'s on silicon 0.9 to 2.3 eV too high. Nine of the alloy channels weren't compared, SiGe among them. The channel's gap, which the barrier for electrons subtracts, is unchecked, as are the density, the permittivity and the bonds.", "properties": {}}, "caveats": ["By our own rule, a cell is partly crystallised if its cations' strongest Bragg peak is over half a perfect crystal's. Glassy ones have 0.15 to 0.4 of it, and some lie between.", "The hybrid's gaps of these glasses can miss those of real films by about 2 eV either way. Silica's is 9.9 eV against a measured 8.9 (Afanas'ev and Stesmans, 2000)."], "quench_ps": 14.4, "partly_crystallised": false, "density_g_cm3": 5.194, "optical_permittivity_zz": 3.611, "gap_ev": {"r2scan": 3.546, "hse06": 4.603, "dielectric_dependent_pbe0": 5.592, "dielectric_dependent_pbe0_with_vibrations": 5.214}, "cations": {"Ga": {"anions_around": 4.545, "median_bond_angstrom": 1.891}, "Y": {"anions_around": 6.818, "median_bond_angstrom": 2.343}}, "largest_force_left_ev_angstrom": 0.035, "structure_from_learned_potential": {"lattice_angstrom": [[11.391, 0.0, 0.0], [0.0, 11.391, 0.0], [0.0, 0.0, 11.391]], "sites_fractional": [["Ga", 0.9026, 0.5118, 0.5171], ["O", 0.3951, 0.3019, 0.7176], ["O", 0.5516, 0.6541, 0.5878], ["Y", 0.2592, 0.7714, 0.6339], ["O", 0.5302, 0.1729, 0.8545], ["Y", 0.9192, 0.3339, 0.7711], ["O", 0.1301, 0.9057, 0.5423], ["O", 0.1019, 0.1391, 0.0513], ["Y", 0.2508, 0.4095, 0.8265], ["O", 0.1736, 0.1463, 0.4665], ["O", 0.865, 0.1297, 0.4849], ["O", 0.6027, 0.0867, 0.1274], ["O", 0.4219, 0.0728, 0.4152], ["Y", 0.3417, 0.2218, 0.5347], ["O", 0.6183, 0.9053, 0.786], ["Ga", 0.3576, 0.9325, 0.1129], ["Y", 0.6534, 0.2302, 0.0063], ["Y", 0.9593, 0.2833, 0.1064], ["Y", 0.2502, 0.9693, 0.394], ["O", 0.794, 0.3562, 0.0366], ["Y", 0.0123, 0.0562, 0.5955], ["O", 0.1018, 0.4566, 0.7147], ["O", 0.933, 0.3815, 0.2716], ["Y", 0.686, 0.2959, 0.4968], ["O", 0.3141, 0.5909, 0.5949], ["Ga", 0.494, 0.9975, 0.5435], ["O", 0.1403, 0.9554, 0.2439], ["Ga", 0.7366, 0.5187, 0.7012], ["O", 0.6182, 0.887, 0.53], ["Y", 0.751, 0.7926, 0.6829], ["O", 0.9358, 0.7967, 0.286], ["O", 0.411, 0.7636, 0.7835], ["Y", 0.9124, 0.9375, 0.8916], ["Ga", 0.3819, 0.1383, 0.7973], ["Y", 0.0221, 0.6316, 0.7926], ["O", 0.7194, 0.8482, 0.1318], ["Ga", 0.2062, 0.9156, 0.8891], ["Ga", 0.3138, 0.698, 0.2918], ["O", 0.7611, 0.5786, 0.1775], ["O", 0.0447, 0.1964, 0.7196], ["O", 0.268, 0.633, 0.1473], ["O", 0.3914, 0.8538, 0.5063], ["Ga", 0.5548, 0.3293, 0.7781], ["O", 0.0057, 0.1632, 0.2785], ["O", 0.8532, 0.0016, 0.7136], ["Y", 0.459, 0.4898, 0.4957], ["Ga", 0.0301, 0.039, 0.1609], ["O", 0.5772, 0.4002, 0.9269], ["O", 0.8352, 0.6249, 0.6171], ["O", 0.86, 0.8724, 0.5277], ["Ga", 0.842, 0.138, 0.3146], ["Ga", 0.4828, 0.887, 0.8618], ["O", 0.6533, 0.6275, 0.8018], ["Ga", 0.1721, 0.5093, 0.5713], ["O", 0.395, 0.54, 0.8293], ["O", 0.5967, 0.4325, 0.6587], ["Ga", 0.7113, 0.5855, 0.3361], ["O", 0.4831, 0.3024, 0.1305], ["O", 0.2636, 0.3927, 0.4805], ["O", 0.09, 0.6658, 0.6095], ["O", 0.4492, 0.6415, 0.359], ["Y", 0.6897, 0.0841, 0.759], ["Ga", 0.7855, 0.8395, 0.2838], ["O", 0.177, 0.7447, 0.3562], ["O", 0.8557, 0.1036, 0.1461], ["O", 0.4944, 0.2997, 0.4468], ["Y", 0.007, 0.7672, 0.4656], ["O", 0.5304, 0.5863, 0.066], ["Y", 0.0866, 0.7817, 0.1676], ["Ga", 0.5246, 0.7599, 0.4674], ["O", 0.6585, 0.7418, 0.3426], ["O", 0.31, 0.4221, 0.0183], ["O", 0.7274, 0.2715, 0.7894], ["O", 0.3898, 0.0645, 0.6522], ["O", 0.8534, 0.5077, 0.8287], ["Ga", 0.4994, 0.6283, 0.7421], ["O", 0.0885, 0.008, 0.8379], ["Ga", 0.1693, 0.5054, 0.0969], ["Ga", 0.7541, 0.997, 0.4985], ["O", 0.1793, 0.7721, 0.8175], ["Ga", 0.1003, 0.1699, 0.8763], ["O", 0.0481, 0.4689, 0.4715], ["Ga", 0.4678, 0.4402, 0.0451], ["O", 0.9819, 0.9103, 0.0668], ["O", 0.8708, 0.5982, 0.3833], ["O", 0.2338, 0.8537, 0.0365], ["O", 0.8876, 0.7684, 0.8206], ["Y", 0.2772, 0.2333, 0.084], ["O", 0.3533, 0.9904, 0.8751], ["O", 0.7527, 0.9896, 0.3332], ["Y", 0.3142, 0.6751, 0.9468], ["O", 0.7592, 0.0537, 0.9418], ["O", 0.261, 0.212, 0.8851], ["O", 0.3556, 0.0818, 0.1671], ["O", 0.1541, 0.5634, 0.9363], ["Y", 0.5219, 0.1737, 0.2763], ["O", 0.0291, 0.5873, 0.1405], ["O", 0.8301, 0.3946, 0.5991], ["Ga", 0.7344, 0.0044, 0.0963], ["O", 0.6451, 0.4766, 0.4215], ["O", 0.393, 0.8379, 0.2429], ["Ga", 0.9134, 0.5337, 0.2343], ["O", 0.1566, 0.3594, 0.18], ["O", 0.6364, 0.1041, 0.5667], ["O", 0.4706, 0.8435, 0.0193], ["Y", 0.7252, 0.5251, 0.9811], ["O", 0.0381, 0.3171, 0.9254], ["Y", 0.1009, 0.3129, 0.3678], ["Y", 0.5551, 0.745, 0.1649], ["O", 0.7054, 0.2262, 0.3221]]}, "structure_after_r2scan": {"lattice_angstrom": [[11.015, -0.071, 0.014], [-0.071, 11.535, -0.174], [0.014, -0.174, 11.441]], "sites_fractional": [["Ga", 0.9048, 0.5175, 0.5116], ["O", 0.3933, 0.2925, 0.724], ["O", 0.5656, 0.6619, 0.5852], ["Y", 0.2653, 0.7771, 0.6374], ["O", 0.539, 0.1684, 0.856], ["Y", 0.9301, 0.3211, 0.7548], ["O", 0.1364, 0.9111, 0.5443], ["O", 0.0916, 0.1349, 0.0441], ["Y", 0.2345, 0.3939, 0.8238], ["O", 0.1688, 0.1446, 0.4609], ["O", 0.875, 0.1338, 0.4902], ["O", 0.5921, 0.081, 0.1355], ["O", 0.4222, 0.0695, 0.4199], ["Y", 0.3312, 0.2183, 0.5465], ["O", 0.6314, 0.9128, 0.7829], ["Ga", 0.3656, 0.933, 0.1136], ["Y", 0.6367, 0.2243, 0.0186], ["Y", 0.9558, 0.2808, 0.105], ["Y", 0.2501, 0.9653, 0.3874], ["O", 0.7872, 0.3474, 0.0349], ["Y", 0.0348, 0.0714, 0.5999], ["O", 0.094, 0.4628, 0.7063], ["O", 0.9232, 0.3816, 0.2719], ["Y", 0.6861, 0.2915, 0.5067], ["O", 0.3239, 0.5969, 0.5932], ["Ga", 0.4953, 0.9949, 0.5448], ["O", 0.1255, 0.955, 0.2453], ["Ga", 0.7416, 0.511, 0.7029], ["O", 0.6231, 0.8852, 0.5297], ["Y", 0.7299, 0.7763, 0.6805], ["O", 0.9334, 0.7972, 0.2957], ["O", 0.4221, 0.7541, 0.7838], ["Y", 0.9145, 0.9481, 0.8868], ["Ga", 0.3863, 0.1286, 0.8011], ["Y", 0.0152, 0.6355, 0.7866], ["O", 0.7161, 0.8468, 0.1328], ["Ga", 0.21, 0.9108, 0.8928], ["Ga", 0.3104, 0.6984, 0.2898], ["O", 0.7491, 0.5744, 0.1771], ["O", 0.1181, 0.218, 0.7082], ["O", 0.2643, 0.6339, 0.1444], ["O", 0.3919, 0.8514, 0.5022], ["Ga", 0.5501, 0.3329, 0.7739], ["O", 0.0081, 0.1712, 0.2723], ["O", 0.9006, 0.1125, 0.758], ["Y", 0.4565, 0.4858, 0.4879], ["Ga", 0.0235, 0.0369, 0.1553], ["O", 0.5722, 0.3925, 0.9275], ["O", 0.8449, 0.6229, 0.624], ["O", 0.8683, 0.8984, 0.5744], ["Ga", 0.846, 0.1355, 0.3205], ["Ga", 0.4952, 0.8793, 0.8625], ["O", 0.6541, 0.6221, 0.8029], ["Ga", 0.1753, 0.5155, 0.5709], ["O", 0.3829, 0.5304, 0.822], ["O", 0.5793, 0.4504, 0.6611], ["Ga", 0.7009, 0.5836, 0.3365], ["O", 0.4767, 0.3024, 0.1335], ["O", 0.2645, 0.3908, 0.486], ["O", 0.0951, 0.6728, 0.6059], ["O", 0.446, 0.6368, 0.3553], ["Y", 0.7012, 0.0965, 0.7603], ["Ga", 0.7813, 0.8399, 0.2813], ["O", 0.173, 0.7534, 0.3542], ["O", 0.8523, 0.0936, 0.1518], ["O", 0.4903, 0.2941, 0.4555], ["Y", 0.0059, 0.7786, 0.4753], ["O", 0.52, 0.5839, 0.0552], ["Y", 0.0805, 0.7815, 0.1656], ["Ga", 0.5255, 0.758, 0.4649], ["O", 0.6549, 0.7407, 0.3408], ["O", 0.299, 0.4164, 0.0156], ["O", 0.7133, 0.2856, 0.7456], ["O", 0.3852, 0.0584, 0.6535], ["O", 0.8555, 0.494, 0.828], ["Ga", 0.4962, 0.6085, 0.7317], ["O", 0.1004, 0.0047, 0.8269], ["Ga", 0.163, 0.5055, 0.0914], ["Ga", 0.7597, 0.9986, 0.5044], ["O", 0.1803, 0.7685, 0.8192], ["Ga", 0.1064, 0.164, 0.8682], ["O", 0.0547, 0.483, 0.4596], ["Ga", 0.4596, 0.4363, 0.0441], ["O", 0.9782, 0.9048, 0.0562], ["O", 0.8643, 0.602, 0.3836], ["O", 0.2351, 0.8543, 0.039], ["O", 0.8848, 0.7817, 0.8102], ["Y", 0.2717, 0.2299, 0.0885], ["O", 0.3632, 0.9809, 0.8738], ["O", 0.7608, 0.9858, 0.343], ["Y", 0.3142, 0.6672, 0.9411], ["O", 0.7518, 0.0548, 0.9461], ["O", 0.2723, 0.2012, 0.8988], ["O", 0.3462, 0.0797, 0.1748], ["O", 0.1449, 0.5616, 0.9339], ["Y", 0.5144, 0.1742, 0.2861], ["O", 0.0197, 0.5865, 0.1389], ["O", 0.836, 0.3991, 0.5907], ["Ga", 0.7255, 0.9997, 0.0947], ["O", 0.6438, 0.4685, 0.4173], ["O", 0.3936, 0.8374, 0.2422], ["Ga", 0.9067, 0.531, 0.2364], ["O", 0.1495, 0.3627, 0.1784], ["O", 0.6394, 0.1005, 0.5719], ["O", 0.4809, 0.8436, 0.0202], ["Y", 0.7239, 0.516, 0.9793], ["O", 0.0422, 0.3108, 0.9167], ["Y", 0.0982, 0.3183, 0.3657], ["Y", 0.5525, 0.7364, 0.1614], ["O", 0.7038, 0.2182, 0.3316]]}, "run_times": ["r²SCAN and HSE06 on the channel's crystal in our DFT code (8 atoms): 40 s on 16 vCPUs (AMD EPYC).", "melt, quench and vibrations of the glass with PET-MAD, 6 runs (110 atoms): 2,255 to 2,352 s each on 4 vCPUs (AMD EPYC).", "r²SCAN relaxation of the glass in our DFT code, 6 runs (110 atoms): 158 to 882 s each on 16 vCPUs (AMD EPYC, Intel Xeon).", "levels of the glass in our DFT code, once with HSE06 and twice with dielectric-dependent PBE0, 6 runs (110 atoms): 280 to 1,529 s each on 16 vCPUs (AMD EPYC, Intel Xeon).", "melt and quench of the insulator on the channel with PET-MAD, 10 runs (229 atoms): 613 to 1,664 s each on 16 vCPUs (AMD EPYC, Intel Xeon).", "r²SCAN relaxation of the stack in our DFT code, 10 runs (229 atoms): 154 to 571 s each on 16 vCPUs (AMD EPYC, Intel Xeon)."]}